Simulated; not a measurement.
{"property": "capture of carriers at a defect's level", "host": "Hf₀.₅Zr₀.₅O₂ in hafnia's polar orthorhombic form, with Hf and Zr in alternate (001) planes", "formula": "HfZrO4", "space_group": "Pc", "defect": "La on a site of Hf next to Sc on a site of Hf", "symbol": "La_Hf–Sc_Hf", "level": "(+2/+1)", "series": ["Capture at the levels of La_Hf–Sc_Hf in Hf₀.₅Zr₀.₅O₂ in hafnia's polar orthorhombic form, with Hf and Zr in alternate (001) planes", "Capture at the (+2/+1) level of La_Hf in Hf₀.₅Zr₀.₅O₂ in hafnia's polar orthorhombic form, with Hf and Zr in alternate (001) planes, alone and with a neighbouring defect", "Capture at the (+2/+1) level of Sc_Hf in Hf₀.₅Zr₀.₅O₂ in hafnia's polar orthorhombic form, with Hf and Zr in alternate (001) planes, alone and with a neighbouring defect"], "method": "Every value is calculated by DFT, and not measured, in our plane-wave PAW DFT code. Each is under its method's name: the screened hybrid HSE06; DD-r²SCAN, which is r²SCAN with a share of 1/ε∞ = 0.205 of unscreened exact exchange; the middle-range hybrid HISS; or plain r²SCAN, whose gap is too narrow. The cell has 144 sites, on r²SCAN's lattice, with one mean-value k-point and smooth cutoffs centred on 510 eV (HSE06 and HISS) and 540 eV (DD-r²SCAN and r²SCAN). Each charge's start came from a search of many sites, shapes and spins in r²SCAN and HSE06, on an earlier build. HSE06 relaxed those starts. To find two states that a downhill path joins, one charge's structure is then given the other charge and relaxed. Each method relaxed both states at those spins, and followed each along the line through the minima, with closed shells kept unpolarised. Lower electronic states were searched for at both minima's structures, and not at the other points. The points take a looser SCF tolerance than the default, which moved a test's energy by under 0.2 meV. Where the carrier leaves its orbital on the defect, the difference of the two curves is extended as a straight line. Levels have Kumagai and Oba's correction (Phys. Rev. B 89, 195205), and count from that method's own band edges. The ions beyond the cell are added, as a second vibration that a point charge displaces, to the relaxation energies, Huang–Rhys factors, light, barriers and cross-sections. Cross-sections follow Alkauskas, Yan and Van de Walle (Phys. Rev. B 90, 075202), on each method's anharmonic curves. All take HSE06's electron–phonon coupling with the bands within 26 meV of the edge, uncorrected for the cell's charge, and a point charge's Sommerfeld factor at HSE06's harmonic mean mass. That analysis is by our own code. There is no spin–orbit coupling, dispersion term, vibrational entropy or narrowing of the gap by vibrations.", "lab_check": {"result": "This kind missed most of the marks that were set before it was compared with measurements. Only its levels passed. The figures are HSE06's, mostly for Si, Ge and GaN, and no gate oxide or silicon nitride was checked.", "levels": "Passed in HSE06 and DD-r²SCAN, and missed in the other two. 55 of 57 were found, and missed by 0.13 eV on average (10% of the gap), and by up to 0.67. DD-r²SCAN's missed by 0.13, HISS's by 0.18 and r²SCAN's by 0.28. Differences within a host missed by 0.14 eV, which is 90% of their mean size, though those over 0.2 eV had the right sign in 93% of pairs. The only three in oxides (Ga₂O₃ and ZnO) were all about 0.4 eV too shallow (34 to 71% of their depth). HSE06's gaps of GaN and AlN are 8% too narrow, and the other hybrids' 5 to 16% too wide. Oxides' gaps may be further off.", "relaxation_energies": "Missed. 20 were too large by 0.17 eV on average (53% of the measured mean), as an offset and not a factor, and the other hybrids' were larger still. In GaN about 0.07 eV of that comes from how the measured ones are defined. Changes within a host were good to 28%, and those over 0.1 eV had the right sign in 96% of pairs. Ten phonon energies were 37% too low, largely as they leave out the ions beyond the cell.", "light": "Missed. All 16 energies were too low, by 0.45 eV on average (17%; DD-r²SCAN's missed by 12% and HISS's by 11%) and by up to 1.3 in ZnO, though changes over 0.2 eV within a host all had the right sign. Ten widths in GaN were within 11% on average, but their order was unreliable.", "cross_sections": "Missed badly. 30 of 44 got a value. The 16 that release under three times their relaxation energy were off by a median factor of 10, and by up to 10⁵. The other 14 were off by a median factor of about 6,000, and by up to 10¹⁰ or more, nearly all too low, as were all 7 at attractive centres.", "barriers": "Missed. The cross-sections' own had a value for only 11, which missed by 0.02 eV on average, or as much as their size. Of the 16 classical barriers on the curves, 8 were under 0.1 eV, and the rest were 0.12 to 2.3 eV. So a high barrier or a small cross-section here doesn't show that the real capture is slow."}, "known_error": "A random sample, of 69 levels of 25 defects, was repeated in HSE06 in a cell about twice as large, at one k-point. In gaps over 2 eV the levels moved by 0.3% of the gap on average, the relaxation energies by 1.5% of their mean and the barriers by 5% of theirs. In narrower gaps those were 1.3%, 7% and 27%, the last mostly in a few cases. Cross-sections typically moved under twofold, but at worst by over 10⁵ (in Ge). By the later, fuller set of those repeats, about one in nine distances between the minima, and one in seven Huang–Rhys factors, moved by 10% or more. Searching 26 crossings in all coordinates changed their barriers by about 20% of their mean, and lowered 5 by over 0.1 eV. In a small cell, VASP's HSE06 repeated 172 sums of the two relaxation energies to 0.3% of their mean in the wider gaps, and to 0.5% in the narrower. In one more it ended in another electronic state, and was 55% higher. A barrier that rests on an extended curve is rough. Searching 61 defects again, with three times the random moves, found a lower state at 7 of their 183 stable charges (4%).", "definitions": "Q is the mass-weighted distance along the straight line from the higher charge's minimum (x = 0) to the lower's (x = 1). A charge's relaxation energy is its energy at the other's structure above its own minimum. Its phonon energy is from the cell's curvature along Q about that minimum, and its Huang–Rhys factor counts the phonons in its relaxation. A barrier on the curves is the least classical energy at which the two states meet, with the carrier at its band's edge. Tunnelling or a crossing off the line can make a real activation energy far lower, and a repulsive centre's field adds to it. Marcus's is (released − λ)²/4λ, for the mean relaxation energy λ, where the two are within twofold. A capture is inverted if it releases more than the final charge's relaxation energy. Light's energies are vertical ones, between the level and that band's edge. They're given where they lie in the gap and both charges keep the carrier on the defect, and don't show that it glows. A width is at half height, for a Gaussian. It takes one vibration along the line for all those in the cell, and so is narrower than they would give wherever soft and stiff ones both take part. A cross-section is for direct capture by many phonons alone, into one final structure, and is the coefficient over √(3kT/m), with the density-of-states mass. It leaves out capture through excited or hydrogen-like states, other vibrations, Auger capture and light, so a real one can be far larger. The carrier is taken to be in its band, though many oxides trap holes by themselves. A host's atom between the sites, with an empty site beside it, has sometimes just swung aside by about 1 Å, with its bonds whole. A small v is a vacancy.", "notes_with_values_in_HSE06_unless_they_name_another_method": ["In this host HSE06 traps a hole with no defect, about 0.35 eV from its band's edge. So a defect binds one only by as much as its level is deeper than that.", "Some of these results are doubtful; see the notes after them."], "band_gap_eV": {"HSE06": 5.62, "DD-r²SCAN": 6.33, "HISS": 6.49, "r²SCAN": 4.47}, "level_above_valence_band_eV": {"HSE06": 0.47, "DD-r²SCAN": 0.85, "HISS": 0.92, "r²SCAN": -0.11}, "distance_between_the_minima_u½Å": {"HSE06": 3.3, "DD-r²SCAN": 3.41, "HISS": 3.51, "r²SCAN": 2.83}, "longest_move_of_an_atom_Å": {"HSE06": 0.26, "DD-r²SCAN": 0.21, "HISS": 0.18, "r²SCAN": 0.22}, "part_of_each_relaxation_energy_from_ions_beyond_the_cell_eV": 0.29, "states": [{"charge": 2, "net_spin_μB": 2, "structure_in_HSE06": "One La lies on a 7-fold site of Hf, with 8 O at 2.30 to 2.81 Å. One Sc lies 0.49 Å from a 7-fold site of Hf, with 8 O at 1.99 to 2.51 Å. Those two atoms are 3.71 Å apart. Of the host's other atoms, these have drawn together: O–O from 2.54 to 1.45 Å.", "relaxation_is_a_rough_one_from_an_extended_curve_in": "HSE06, DD-r²SCAN, HISS and r²SCAN", "relaxation_energy_eV": {"HSE06": 1.16, "DD-r²SCAN": 1.16, "HISS": 1.33, "r²SCAN": 0.74}, "phonon_energy_meV": {"HSE06": 26, "DD-r²SCAN": 26, "HISS": 27, "r²SCAN": 22}, "Huang_Rhys_factor": {"HSE06": 37.0, "DD-r²SCAN": 37.0, "HISS": 42.0, "r²SCAN": 24.0}}, {"charge": 1, "net_spin_μB": 1, "structure_in_HSE06": "One La lies on a 7-fold site of Hf, with 8 O at 2.30 to 2.75 Å. One Sc lies 0.50 Å from a 7-fold site of Hf, with 8 O at 1.99 to 2.53 Å. Those two atoms are 3.67 Å apart. Of the host's other atoms, these have drawn together: O–O from 2.54 to 1.45 Å.", "relaxation_energy_eV": {"HSE06": 1.38, "DD-r²SCAN": 1.37, "HISS": 1.44, "r²SCAN": 0.93}, "phonon_energy_meV": {"HSE06": 29, "DD-r²SCAN": 28, "HISS": 29, "r²SCAN": 28}, "Huang_Rhys_factor": {"HSE06": 42.0, "DD-r²SCAN": 42.0, "HISS": 44.0, "r²SCAN": 26.0}}], "electron_capture": {"reaction": "La_Hf–Sc_Hf(+2) + e⁻ → La_Hf–Sc_Hf(+1)", "centre": "attractive", "energy_released_eV": {"HSE06": 5.15, "DD-r²SCAN": 5.48, "HISS": 5.57, "r²SCAN": 4.58}, "barrier_rests_on_an_extended_curve_in": "HSE06, DD-r²SCAN, HISS and r²SCAN", "barrier_on_the_curves_eV": {"DD-r²SCAN": "over 2.5", "HISS": "over 2.5", "r²SCAN": "over 2.5"}, "Marcus's_barrier_eV": {"HSE06": "over 2.5", "DD-r²SCAN": "over 2.5", "HISS": "over 2.5", "r²SCAN": "over 2.5"}, "emitted_light_eV": {"HSE06": 3.77, "DD-r²SCAN": 4.11, "HISS": 4.13, "r²SCAN": 3.65}, "its_width_at_0_K_eV": {"HSE06": 0.57, "DD-r²SCAN": 0.55, "HISS": 0.55, "r²SCAN": 0.43}, "doubts_on_the_cross_section": "In HSE06 the capture releases over three times its relaxation energy, where one vibration gives far too little, and other routes usually take over. An attractive centre often captures much faster through its hydrogen-like states.", "direct_multiphonon_cross_section_at_300_K_cm²": {"HSE06": "under 1e-24", "DD-r²SCAN": "under 1e-24", "HISS": "under 1e-24", "r²SCAN": "under 1e-24"}, "in_HSE06": {"coupling_eV_per_u½Å": 0.0074, "coupling_taken_at": "La_Hf–Sc_Hf(+2)", "Sommerfeld_factor_at_300_K": 18.0}}, "hole_capture": {"reaction": "La_Hf–Sc_Hf(+1) + h⁺ → La_Hf–Sc_Hf(+2)", "centre": "repulsive", "energy_released_eV": {"HSE06": 0.47, "DD-r²SCAN": 0.85, "HISS": 0.92, "r²SCAN": -0.11}, "barrier_rests_on_an_extended_curve_in": "HSE06, DD-r²SCAN, HISS and r²SCAN", "barrier_on_the_curves_eV": {"DD-r²SCAN": 0.02, "HISS": 0.03}, "Marcus's_barrier_eV": {"HSE06": 0.13, "DD-r²SCAN": 0.03, "HISS": 0.04, "r²SCAN": 0.27}, "absorbed_light_that_frees_the_carrier_eV": {"HSE06": 1.85, "DD-r²SCAN": 2.22, "HISS": 2.36, "r²SCAN": 0.82}, "direct_multiphonon_cross_section_at_300_K_cm²": {"HSE06": 1.1e-17, "DD-r²SCAN": 3.3e-16, "HISS": 2.1e-16, "r²SCAN": 1.6e-20}, "its_range_among_the_hybrids_in_decades": 1.5, "in_HSE06": {"coupling_eV_per_u½Å": 0.037, "coupling_taken_at": "La_Hf–Sc_Hf(+2)", "Sommerfeld_factor_at_300_K": 0.016, "coefficient_at_300_K_cm³_per_s": 8.4e-11, "cross_section_cm²": {"150 K": 6.5e-19, "450 K": 4.4e-17}, "its_activation_energy_near_300_K_eV": 0.1}}, "agreement_between_methods": {"the_level_lies": {"in the gap's lower half": "HSE06, DD-r²SCAN and HISS", "outside the gap": "r²SCAN"}, "the_lower_barrier_on_the_curves_is": {"the hole's": "HSE06, DD-r²SCAN, HISS and r²SCAN"}, "the_electron's_capture_is": {"inverted": "HSE06, DD-r²SCAN, HISS and r²SCAN"}, "the_hole's_capture_is": {"not inverted": "HSE06, DD-r²SCAN, HISS and r²SCAN"}, "range_of_λ_among_the_hybrids_as_percent_of_its_mean": 9}, "atoms_in_HSE06": {"orbital_that_takes_the_carrier": "By Löwdin's projections at x = 0.5 and one k-point, which can make like atoms differ, it has 53% on O14 (mostly p), 22% on O11 (mostly p) and 5% on O17 (mostly p), and 15% on the half of the atoms that is furthest from the defect.", "bonds_and_near_distances_that_change_most_Å_from_+2_to_+1": ["O11–O14 2.34 → 2.69", "Zr1–O14 2.308 → 2.160", "O11–La1 2.454 → 2.322", "O13–La1 3.283 → 3.403", "Hf2–O14 2.148 → 2.045", "Hf2–O16 2.131 → 2.221", "O15–Hf1 2.152 → 2.227"], "columns": "atom | place at x = 0, in Å from the defect's middle | move to x = 1, in Å | moments at x = 0 and 1, in μB | Bader charges likewise", "nearest_atoms": ["La1 | 1.44 -1.16 -0.15 | -0.05 0.01 0.02 | 0.03 0.01 | 2.23 2.22", "Sc1 | -1.44 1.16 0.15 | -0.01 0.00 0.00 | 0.00 0.00 | 2.17 2.17", "O1 | -1.93 -0.44 -0.91 | 0.01 -0.01 0.01 | 0.00 0.00 | -1.37 -1.37", "O2 | -2.56 2.41 1.23 | 0.00 0.01 0.00 | 0.00 0.00 | -1.37 -1.37", "O3 | -0.29 0.16 1.61 | 0.00 0.00 0.00 | 0.03 0.03 | -1.38 -1.38", "O4 | 0.40 1.12 -0.92 | -0.02 0.03 -0.01 | 0.00 0.00 | -0.75 -0.75", "O5 | 0.10 -2.45 1.19 | -0.02 -0.02 0.03 | 0.01 0.00 | -1.36 -1.36", "O6 | -2.69 2.34 -1.37 | 0.00 0.01 0.00 | 0.00 0.00 | -1.38 -1.39", "O7 | -0.12 -2.43 -1.47 | -0.02 -0.02 0.00 | 0.00 0.00 | -1.38 -1.38", "O8 | 2.70 -2.76 -1.45 | -0.03 -0.01 0.01 | 0.00 0.00 | -1.38 -1.38", "O9 | 2.39 -0.10 1.81 | -0.01 -0.02 0.03 | 0.49 0.51 | -1.05 -1.03", "O10 | 2.80 -2.70 1.19 | -0.01 0.00 0.01 | 0.00 0.00 | -1.37 -1.37", "O11 | 3.57 -0.24 -0.94 | -0.25 0.04 -0.06 | 0.28 0.00 | -1.20 -1.36", "O12 | 0.11 2.77 1.21 | 0.00 0.00 0.00 | 0.00 0.00 | -1.37 -1.37", "O13 | 2.08 -0.40 -3.28 | -0.01 0.02 -0.10 | 0.01 0.00 | -1.36 -1.36", "Hf1 | 4.15 1.50 -0.13 | 0.03 -0.11 -0.06 | 0.00 0.00 | 2.76 2.77", "O14 | 5.85 0.29 -0.83 | 0.09 0.07 0.00 | 0.62 0.01 | -0.97 -1.37", "Hf2 | 6.85 -1.47 -0.11 | -0.04 0.12 -0.03 | 0.00 0.00 | 2.79 2.78", "O15 | 5.45 2.68 1.13 | -0.01 0.00 0.01 | 0.00 0.00 | -1.39 -1.39", "Zr1 | 6.50 1.37 -2.76 | 0.00 -0.04 0.08 | 0.00 0.00 | 2.74 2.75", "O16 | 8.08 -2.71 1.12 | 0.00 0.02 -0.01 | 0.00 0.00 | -1.38 -1.38", "O17 | 8.48 -0.34 -0.86 | 0.07 -0.01 0.00 | 0.04 0.00 | -1.36 -1.38"]}, "curves_in_HSE06": {"columns": "x | Q in u½Å | the cell's energy in eV above its own minimum, of La_Hf–Sc_Hf(+2) | of La_Hf–Sc_Hf(+1). Brackets mark a point that the curve leaves out, as one charge's electrons are changing their state there or before it, and a dash one that wasn't obtained.", "points": ["-1.55 | -5.11 | 2.626 | –", "-1.17 | -3.86 | 1.421 | –", "-0.79 | -2.61 | 0.617 | –", "-0.41 | -1.34 | 0.155 | (1.505)", "0.00 | 0.00 | 0.000 | 1.096", "0.25 | 0.82 | 0.055 | 0.613", "0.50 | 1.65 | 0.209 | 0.271", "1.00 | 3.30 | (0.650) | 0.000", "1.36 | 4.48 | (0.769) | 0.139", "1.75 | 5.76 | (1.199) | 0.601", "2.14 | 7.05 | (1.968) | 1.403", "2.55 | 8.39 | – | 2.606"]}, "host_crystal": {"primitive_cell_Å": ["0.0000 5.0511 0.0000", "-0.0077 0.0000 5.0781", "5.2654 0.0000 -0.0080"], "supercell_matrix": [[-2, 1, -1], [1, -2, -1], [-1, -2, 1]], "nearest_image_Å": 12.5, "means_over_directions_in_r²SCAN": {"optical_permittivity": 4.88, "static_permittivity": 23.6, "mean_longitudinal_optical_phonon_meV": 83}, "masses_of_one_band_and_valley_in_HSE06": {"electron": {"density_of_states": 1.8, "harmonic_mean": 1.8}, "hole": {"density_of_states": 2.5, "harmonic_mean": 1.7}}}, "notes_on_the_results": {"notes_with_values_in_HSE06_unless_they_name_another_method": ["The search for starts, in HSE06 or r²SCAN, met a state well under its own lowest La_Hf–Sc_Hf(+2), at this charge or another, in which the host had rearranged further or another defect had formed. That state wasn't taken as a start.", "The search for starts, in HSE06 or r²SCAN, met a state well under its own lowest La_Hf–Sc_Hf(+1), at this charge or another, in which the host had rearranged further or another defect had formed. That state wasn't taken as a start.", "In r²SCAN the level lies outside the gap, so one of the two charges would give up its carrier to a band.", "With no defect, this host traps two holes in HSE06 as an O–O bond, and this level is little deeper than that, if at all. "]}, "run_times": ["HSE06 relaxation and search for lower electronic states in our DFT code, 3 runs (144 atoms): 36 to 46 s each on one H100.", "HSE06 in our DFT code: both charges' relaxations, the points of both curves, and the searches for lower electronic states (144 atoms): 257 s on one H100.", "HSE06 relaxation of the perfect supercell, and band edges in the primitive cell, in our DFT code (144 atoms): 24 s on one H200.", "HSE06 electron–phonon couplings with the band edges in our DFT code (144 atoms): 114 s on one H100.", "DD-r²SCAN in our DFT code: both charges' relaxations, the points of both curves, and the searches for lower electronic states (144 atoms): 393 s on one H100.", "DD-r²SCAN relaxation of the perfect supercell, and band edges in the primitive cell, in our DFT code (144 atoms): 24 s on one H200.", "HISS in our DFT code: both charges' relaxations, the points of both curves, and the searches for lower electronic states (144 atoms): 399 s on one H100.", "HISS relaxation of the perfect supercell, and band edges in the primitive cell, in our DFT code (144 atoms): 34 s on one H200.", "r²SCAN in our DFT code: both charges' relaxations, the points of both curves, and the searches for lower electronic states (144 atoms): 1,229 s on 32 vCPUs (Intel Xeon 6975P-C).", "r²SCAN relaxation of the perfect supercell, and band edges in the primitive cell, in our DFT code (144 atoms): 17 s on 32 vCPUs (AMD EPYC)."]}